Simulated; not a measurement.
{"formula": "Cu3TaTe2Se2", "space_group": "Cmm2", "property": "Raman spectrum", "method": {"name": "harmonic modes at Γ, from force constants by displacements in r²SCAN+rVV10, and Born charges and Raman tensors by perturbation theory in r²SCAN, with Placzek's formula for a powder's areas at 532 nm and 300 K, off resonance", "program": "The DFT code, with our own scripts for the modes, their symmetries and their areas", "known_error": "In our tests on 40 insulators, half of 110 measured Raman lines were met within 1.4%, and nine in ten within 7%; the line of largest area was the one that is measured strongest in 8 of 10 crystals (whose spectra we took from memory), and no efficiency was set against a measured one."}, "notes": ["Strongest means of largest area. Widths aren't calculated, and a narrow line may stand taller.", "Only a few kinds of bond are examined in naming a mode's motion, so it may also stretch others.", "Polar modes are given at their transverse frequencies, with only the Raman area that is scattered within about 15 cm⁻¹ of those. Their longitudinal and oblique waves scatter at other frequencies, and are left out of the lines, the total and the shares.", "Copper's filled 3d levels lie too high in r²SCAN, which often makes the gap far too narrow, so the electrons' response may be several times too large.", "Stability away from Γ wasn't calculated.", "The values leave out spin–orbit coupling.", "The remaining notes are on the crystal's structure and ground state.", "r²SCAN+rVV10 puts Cu's and Ag's filled d levels too high, so such a compound's gap is typically 0.6 to 1.1 eV too narrow, and can close."], "caution": "Some of these results are doubtful; see the notes after them.", "values": {"lines_allowed_by_symmetry": 21, "strongest_line_cm-1": 204, "strongest_line_percent_of_area": 50, "strongest_line_efficiency_1e-9_per_cm_per_sr": 4800, "total_efficiency_1e-9_per_cm_per_sr": 9600, "lines": [{"frequency_cm-1": 66, "symmetry": "B1", "area_percent_of_strongest": "<1", "kinetic_energy_and_motion": "Te 51%, Cu 39%"}, {"frequency_cm-1": 69, "symmetry": "A2", "area_percent_of_strongest": 3, "kinetic_energy_and_motion": "Cu 45%, Te 39%, Se 16%"}, {"frequency_cm-1": 71, "symmetry": "B2", "area_percent_of_strongest": "<1", "kinetic_energy_and_motion": "Cu 54%, Se 28%, Te 17%"}, {"frequency_cm-1": 106, "symmetry": "B2", "area_percent_of_strongest": 10, "kinetic_energy_and_motion": "Ta 40%, Se 29%, Te 18%"}, {"frequency_cm-1": 110, "symmetry": "B1", "area_percent_of_strongest": 7, "kinetic_energy_and_motion": "Te 36%, Cu 23%, Se 22%"}, {"frequency_cm-1": 110, "symmetry": "A1", "area_percent_of_strongest": 26, "kinetic_energy_and_motion": "Te 43%, Ta 30%, Se 16%"}, {"frequency_cm-1": 138, "symmetry": "B2", "area_percent_of_strongest": "<1", "kinetic_energy_and_motion": "Cu 90%; stretches Cu–Se"}, {"frequency_cm-1": 138, "symmetry": "A1", "area_percent_of_strongest": 2, "kinetic_energy_and_motion": "Cu 85%"}, {"frequency_cm-1": 139, "symmetry": "B1", "area_percent_of_strongest": 2, "kinetic_energy_and_motion": "Cu 82%, Ta 15%"}, {"frequency_cm-1": 150, "symmetry": "A2", "area_percent_of_strongest": 16, "kinetic_energy_and_motion": "Te 59%, Se 24%, Cu 17%"}, {"frequency_cm-1": 153, "symmetry": "A1", "area_percent_of_strongest": 16, "kinetic_energy_and_motion": "Te 50%, Se 38%"}, {"frequency_cm-1": 168, "symmetry": "B2", "area_percent_of_strongest": "<1", "kinetic_energy_and_motion": "Cu 62%, Te 29%"}, {"frequency_cm-1": 174, "symmetry": "B1", "area_percent_of_strongest": "<1", "kinetic_energy_and_motion": "Cu 62%, Te 31%"}, {"frequency_cm-1": 175, "symmetry": "A2", "area_percent_of_strongest": 2, "kinetic_energy_and_motion": "Se 60%, Cu 37%; stretches Cu–Se"}, {"frequency_cm-1": 179, "symmetry": "B2", "area_percent_of_strongest": "<1", "kinetic_energy_and_motion": "Cu 49%, Se 49%; stretches Cu–Se"}, {"frequency_cm-1": 185, "symmetry": "A1", "area_percent_of_strongest": 2, "kinetic_energy_and_motion": "Cu 53%, Se 43%; stretches Cu–Se"}, {"frequency_cm-1": 188, "symmetry": "B1", "area_percent_of_strongest": "<1", "kinetic_energy_and_motion": "Cu 55%, Se 42%; stretches Cu–Se"}, {"frequency_cm-1": 204, "symmetry": "A1", "area_percent_of_strongest": 100, "kinetic_energy_and_motion": "Te 63%, Se 21%"}, {"frequency_cm-1": 232, "symmetry": "B1", "area_percent_of_strongest": "<1", "kinetic_energy_and_motion": "Te 44%, Ta 40%"}, {"frequency_cm-1": 266, "symmetry": "A1", "area_percent_of_strongest": 12, "kinetic_energy_and_motion": "Se 62%, Ta 28%; stretches Ta–Se"}, {"frequency_cm-1": 275, "symmetry": "B2", "area_percent_of_strongest": "<1", "kinetic_energy_and_motion": "Se 60%, Ta 33%; stretches Ta–Se"}], "optical_modes_by_where_symmetry_allows_them": {"Raman": "3A2", "Raman and infrared": "6A1 + 6B1 + 6B2"}, "mean_electronic_permittivity": 7.83}, "structure": {"cell": {"a": 8.081, "b": 8.254, "c": 5.738}, "sites": [["Cu", "2a", 0, 0, 0], ["Cu", "4c", 0.25, 0.25, 0.4886], ["Ta", "2a", 0, 0, 0.495], ["Te", "4d", 0.2685, 0, 0.7599], ["Se", "4e", 0, 0.2414, 0.2489]], "relaxed_in": "r²SCAN+rVV10", "starting_structure": "a calculated one from the Materials Project"}, "ground_state": {"method": "r²SCAN+rVV10", "program": "dft", "energy_above_hull_meV_per_atom": 2, "magnetic_order": "none"}, "notes_on_the_results": {"notes": ["In the vibration at 204 cm⁻¹, with the largest move of an atom taken as 0.1 Å, the first-order changes of length include +0.05 Å for Ta–Se (2.44 Å long), +0.05 to +0.07 Å for Cu–Te (2.57 to 2.59 Å long) and +0.13 Å for Ta–Te (2.65 Å long).", "For the three strongest lines, the sites with at least 15% of the kinetic energy are: Te (63%) and Se (21%) in the A1 line at 204 cm⁻¹; Te (43%), Ta (30%) and Se (16%) in the A1 line at 110 cm⁻¹; Te (59%), Se (24%) and Cu2 (17%) in the A2 line at 150 cm⁻¹. An element's sites are numbered in the structure's order.", "With a least direct gap of only 1.76 eV in r²SCAN+rVV10, the Raman strengths are rough, and in our test a gap of 1.2 eV gave ZnO the wrong strongest line. They grow fast as a gap narrows, so any error in the gap shows in them, and a laser of 2.33 eV that is near the real gap, or above it, gives other strengths, by resonance."]}, "run_times": {"this_property": ["r²SCAN+rVV10 finite-difference Γ-point phonons with their ground state (8 atoms, 96 k-points): 97 s on 16 vCPUs (Intel Xeon).", "r²SCAN DFPT permittivity and Born charges with their ground state (8 atoms, 96 k-points, further k-points of its own for the field's response): 26 s on 16 vCPUs (AMD EPYC).", "r²SCAN DFPT Raman tensors and χ⁽²⁾ with their ground state (8 atoms, 4×4×4 k-mesh, 6×6×6 k-mesh for the density and further k-points of its own for the field's response): 4.5 min on 16 vCPUs (Intel Xeon).", "Together these used 1.7 vCPU-hours."]}}